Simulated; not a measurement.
{"formula": "Pt2Si3", "space_group": "P6_3/mmc", "property": "vacancy", "of": {"defect": "Si vacancy", "site": ["Si", "4f", "1/3", "2/3", 0.5648], "charge": 0}, "method": {"name": "r²SCAN supercell, relaxed in a fixed cell", "program": "dft", "known_error": "In 25 pure metals the vacancy's energy was 0.3 eV from the measured one on average and up to 1.1 eV off; no alloy or metallic compound was checked, and of magnetic compounds only two oxides, whose O vacancies were 0.3 and 0.9 eV too high."}, "notes": ["It is in a supercell of 70 atoms that repeats every 10.3 Å.", "An element's sites are numbered in the order in which the structure lists them.", "The values leave out spin–orbit coupling."], "caution": "Some of these results are doubtful; see the notes after them.", "values": {"formation_energy_with_its_atom_put_in_its_element_eV": 0.6, "the_same_with_no_atom_moved_eV": 1.16, "element_as": "Si (space group Fd-3m)", "change_of_net_moment_muB": 0.0}, "structure": {"cell": {"a": 3.91, "c": 12.011}, "sites": [["Pt", "4f", "1/3", "2/3", 0.1369], ["Si", "2b", 0, 0, 0.25], ["Si", "4f", "1/3", "2/3", 0.5648]], "relaxed_in": "r²SCAN", "starting_structure": "a calculated one from the Materials Project"}, "ground_state": {"method": "r²SCAN", "program": "dft", "energy_above_hull_meV_per_atom": 17, "magnetic_order": "none"}, "notes_on_the_results": {"notes": ["Of the sites that DFT relaxed, the cheapest is Si2.", "Relaxing moves the nearest atoms: 4 Pt by 0.04 Å outwards on average; 3 Si by 0.16 Å inwards on average.", "A learned potential (PET-OMat) gave DFT its first guesses, and found no other low minimum by pushing the atoms around this vacancy. Also relaxed: Si1, 0.17 eV higher (its largest move is Pt's 0.07 Å).", "The crystal lies above a mixture that has elemental Si, so Si's chemical potential in it may be above the element's, which would raise the energy by as much."]}, "run_times": {"this_property": ["The learned potential PET-OMat, relaxations of a supercell with a vacancy (69 atoms, 2 defect positions): 72 s on 16 vCPUs (AMD EPYC).", "r²SCAN relaxation in a fixed cell, 3 runs (3×3×3 k-mesh): from 36 s (69 atoms, 4 steps) to 1.9 min (69 atoms, 7 steps) on 16 vCPUs (AMD EPYC), summing to 3.7 min.", "r²SCAN single point, 7 runs (69 atoms): from 33 s (3×3×3 k-mesh) to 2.7 min (180 k-points) on 16 vCPUs (AMD EPYC), summing to 9.7 min.", "r²SCAN single point, 2 runs (10 atoms): 9 s (189 k-points) and 21 s (1,260 k-points) on 4 vCPUs (AMD EPYC).", "Together these used 3.9 vCPU-hours.", "Its runs, timed or not, include those on the perfect crystal, but not any shared ones behind its element's energy."]}}